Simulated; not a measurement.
{"formula": "Sr3Nb2O8", "space_group": "R-3m", "property": "dielectric response", "method": {"name": "r²SCAN perturbation theory, at 0 K", "program": "dft", "known_error": "In our tests against measurements, in r²SCAN, electronic permittivities under 5, in transition metals' compounds, were typically 10% off (4 crystals)."}, "notes": ["The indices and the reflectance, at normal incidence, hold well below the gap and above the vibrations, and the polarisability is by Clausius and Mossotti's relation. A single permittivity is a mean over directions, and the single index and the reflectance follow from the mean electronic permittivity. The principal indices are listed lowest first, and the birefringence is their spread.", "Tensors have x along a and y in the plane of a and b, and a Born tensor is that of the atom at its site's listed position, with a row for each direction of the field. An element's sites are numbered in the structure's order.", "The listed frequencies are harmonic, at Γ and transverse, with each degenerate set given once, and a negative one is imaginary. Stability away from Γ wasn't calculated.", "The remaining notes are on the crystal's structure and ground state.", "In a wide-gap oxide of Ti, V, Nb, Ta, Mo or W, the gap in r²SCAN is typically 0 to 15% below the measured edge of absorption, by our tests."], "structure": {"cell": {"a": 5.927, "c": 20.098}, "sites": [["Sr", "3a", 0, 0, 0], ["Sr", "6c", 0, 0, 0.1945], ["Nb", "6c", 0, 0, 0.404], ["O", "6c", 0, 0, 0.3131], ["O", "18h", 0.1629, 0.8371, 0.1008]], "relaxed_in": "r²SCAN", "starting_structure": "a calculated one from the Alexandria database"}, "values": {"static_permittivity": null, "electronic_permittivity": 3.43, "ionic_permittivity": null, "refractive_index": 1.85, "principal_refractive_indices": [1.843, 1.843, 1.873], "birefringence": 0.031, "reflectance_below_the_gap": 0.089, "electronic_polarisability_Å3_per_formula_unit": 21.8, "static_permittivity_tensor": null, "electronic_permittivity_tensor": [[3.4, 0, 0], [0, 3.4, 0], [0, 0, 3.51]], "born_charges_e": [{"site": "Sr1", "mean": 2.6, "tensor": [[2.72, 0, 0], [0, 2.72, 0], [0, 0, 2.36]]}, {"site": "Sr2", "mean": 2.83, "tensor": [[2.53, 0, 0], [0, 2.53, 0], [0, 0, 3.43]]}, {"site": "Nb", "mean": 3.86, "tensor": [[3.78, 0, 0], [0, 3.78, 0], [0, 0, 4.02]]}, {"site": "O1", "mean": -1.92, "tensor": [[-1.14, 0, 0], [0, -1.14, 0], [0, 0, -3.47]]}, {"site": "O2", "mean": -2.02, "tensor": [[-2.64, 0.8, 0.52], [0.8, -1.71, -0.3], [0.55, -0.31, -1.72]]}], "infrared_active_frequencies_cm-1": [-37, 57, 146, 167, 219, 280, 303, 334, 726, 777, 880], "permittivity_that_each_adds": null, "other_optical_frequencies_cm-1": [-103, -18, 76, 118, 121, 141, 213, 280, 337, 400, 720, 781, 873], "highest_polar_longitudinal_frequency_cm-1": 910}, "ground_state": {"method": "r²SCAN", "program": "dft", "energy_above_hull_meV_per_atom": 62, "magnetic_order": "none"}, "notes_on_the_results": {"notes": ["The static permittivity is too unsure to count as a result. A vibration at Γ is imaginary, at 103i cm⁻¹, so in r²SCAN the crystal would distort, unless zero-point motion or heat holds it. The ions' response holds only at a minimum. Moving the atoms along the vibration at 103i cm⁻¹ would lower the space group to R-3. From the electrons and the real vibrations alone, the static permittivity would be 39.3 in the plane of a and b and 8.87 along c, with a mean of 29.2.", "The lowest optical vibration's kinetic energy is 100% O, and the highest one's 99% O.", "By site, the lowest vibration's kinetic energy is 100% O2.", "The structure's symmetry forbids piezoelectricity."]}, "run_times": {"this_property": ["r²SCAN DFPT Γ-point phonons, permittivity and Born charges with their ground state (13 atoms, 4×4×4 k-mesh, further k-points of its own for the field's response): 18 s on 16 vCPUs (AMD EPYC)."]}}